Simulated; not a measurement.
{"formula": "Cs3Gd(PO4)2", "space_group": "P2_1", "property": "electric field gradients and quadrupole couplings", "method": {"name": "r²SCAN", "program": "dft", "known_error": "In our tests on 74 crystals, none a known magnet or with a U, 83 quadrupole couplings lay typically 10% from the measured ones, but small ones can be far off, and in four salts with nearly degenerate d orbitals Fe's Mössbauer splittings were mostly 1.6 to 3 times too large."}, "notes": ["The gradients are for atoms at rest. Vzz is the tensor's principal value of largest size. A coupling is the size of eQVzz/h, for the isotope's tabulated quadrupole moment Q (Stone, IAEA, INDC(NDS)-0833, 2021). A site's number counts its element's sites in the structure's order.", "Spin–orbit coupling is left out, which can move the gradients at and beside Gd. In our tests it moved some heavy elements' by next to nothing, and Bi's in Bi₂Se₃ by over half.", "The gradient at Gd1 and Gd2 is less sure than the known error says: in our tests on three metals, Gd's was 0.4 to 1.6 times the measured one.", "The gradients are those of the magnetic state, whose order, uneven filling of the orbitals or slight distortion can give a site a gradient or an asymmetry that the structure's symmetry forbids. Where it makes a site's atoms differ, the largest is given. An NQR line leaves out the hyperfine field of that order, which would split it.", "The remaining notes are on the crystal's structure and ground state.", "The gap in r²SCAN is typically 20 to 30% too narrow, by our tests.", "r²SCAN can choose the wrong magnetic order, or give one to a crystal that really has none."], "caution": "Some of these results are doubtful; see the notes after them.", "values": {"sites": {"Cs1": {"Vzz_1e21_V_per_m2": -7.51, "asymmetry": 0.95, "isotope": "133Cs", "quadrupole_coupling_size_MHz": 0.623, "highest_NQR_line_MHz": 0.12}, "Cs2": {"Vzz_1e21_V_per_m2": -5.38, "asymmetry": 0.61, "isotope": "133Cs", "quadrupole_coupling_size_MHz": 0.446, "highest_NQR_line_MHz": 0.092}, "Cs3": {"Vzz_1e21_V_per_m2": -8.95, "asymmetry": 0.08, "isotope": "133Cs", "quadrupole_coupling_size_MHz": 0.742, "highest_NQR_line_MHz": 0.159}, "Cs4": {"Vzz_1e21_V_per_m2": -9.23, "asymmetry": 0.72, "isotope": "133Cs", "quadrupole_coupling_size_MHz": 0.765, "highest_NQR_line_MHz": 0.155}, "Cs5": {"Vzz_1e21_V_per_m2": 3.68, "asymmetry": 0.75, "isotope": "133Cs", "quadrupole_coupling_size_MHz": 0.305, "highest_NQR_line_MHz": 0.061}, "Cs6": {"Vzz_1e21_V_per_m2": 9.22, "asymmetry": 0.54, "isotope": "133Cs", "quadrupole_coupling_size_MHz": 0.765, "highest_NQR_line_MHz": 0.159}, "Gd1": {"Vzz_1e21_V_per_m2": -7.62, "asymmetry": 0.5, "isotope": "155Gd", "quadrupole_coupling_size_MHz": 234, "highest_NQR_line_MHz": 122}, "Gd2": {"Vzz_1e21_V_per_m2": -4.31, "asymmetry": 0.83, "isotope": "155Gd", "quadrupole_coupling_size_MHz": 132, "highest_NQR_line_MHz": 73.3}, "P1": {"Vzz_1e21_V_per_m2": -2.02, "asymmetry": 0.39}, "P2": {"Vzz_1e21_V_per_m2": -2.13, "asymmetry": 0.23}, "P3": {"Vzz_1e21_V_per_m2": -2.07, "asymmetry": 0.45}, "P4": {"Vzz_1e21_V_per_m2": -2.34, "asymmetry": 0.35}, "O1": {"Vzz_1e21_V_per_m2": 8.13, "asymmetry": 0.13, "Vzz_axis": "towards a neighbouring P", "isotope": "17O", "quadrupole_coupling_size_MHz": 5.03, "highest_NQR_line_MHz": 1.5}, "O2": {"Vzz_1e21_V_per_m2": 8.38, "asymmetry": 0.12, "Vzz_axis": "towards a neighbouring P", "isotope": "17O", "quadrupole_coupling_size_MHz": 5.19, "highest_NQR_line_MHz": 1.55}, "O3": {"Vzz_1e21_V_per_m2": 7.87, "asymmetry": 0.14, "Vzz_axis": "towards a neighbouring P", "isotope": "17O", "quadrupole_coupling_size_MHz": 4.87, "highest_NQR_line_MHz": 1.46}, "O4": {"Vzz_1e21_V_per_m2": 8.49, "asymmetry": 0.15, "Vzz_axis": "towards a neighbouring P", "isotope": "17O", "quadrupole_coupling_size_MHz": 5.25, "highest_NQR_line_MHz": 1.57}, "O5": {"Vzz_1e21_V_per_m2": 7.78, "asymmetry": 0.17, "Vzz_axis": "towards a neighbouring P", "isotope": "17O", "quadrupole_coupling_size_MHz": 4.82, "highest_NQR_line_MHz": 1.44}, "O6": {"Vzz_1e21_V_per_m2": 7.68, "asymmetry": 0.02, "Vzz_axis": "towards a neighbouring P", "isotope": "17O", "quadrupole_coupling_size_MHz": 4.75, "highest_NQR_line_MHz": 1.43}, "O7": {"Vzz_1e21_V_per_m2": 8.7, "asymmetry": 0.02, "Vzz_axis": "towards a neighbouring P", "isotope": "17O", "quadrupole_coupling_size_MHz": 5.38, "highest_NQR_line_MHz": 1.62}, "O8": {"Vzz_1e21_V_per_m2": 7.81, "asymmetry": 0.12, "Vzz_axis": "towards a neighbouring P", "isotope": "17O", "quadrupole_coupling_size_MHz": 4.83, "highest_NQR_line_MHz": 1.45}, "O9": {"Vzz_1e21_V_per_m2": 7.75, "asymmetry": 0.25, "Vzz_axis": "towards a neighbouring P", "isotope": "17O", "quadrupole_coupling_size_MHz": 4.8, "highest_NQR_line_MHz": 1.42}, "O10": {"Vzz_1e21_V_per_m2": 8.34, "asymmetry": 0.07, "Vzz_axis": "towards a neighbouring P", "isotope": "17O", "quadrupole_coupling_size_MHz": 5.16, "highest_NQR_line_MHz": 1.55}, "O11": {"Vzz_1e21_V_per_m2": 7.72, "asymmetry": 0.1, "Vzz_axis": "towards a neighbouring P", "isotope": "17O", "quadrupole_coupling_size_MHz": 4.78, "highest_NQR_line_MHz": 1.43}, "O12": {"Vzz_1e21_V_per_m2": 7.76, "asymmetry": 0.21, "Vzz_axis": "towards a neighbouring P", "isotope": "17O", "quadrupole_coupling_size_MHz": 4.8, "highest_NQR_line_MHz": 1.43}, "O13": {"Vzz_1e21_V_per_m2": 8.28, "asymmetry": 0.22, "Vzz_axis": "towards a neighbouring P", "isotope": "17O", "quadrupole_coupling_size_MHz": 5.12, "highest_NQR_line_MHz": 1.52}, "O14": {"Vzz_1e21_V_per_m2": 7.59, "asymmetry": 0.15, "Vzz_axis": "towards a neighbouring P", "isotope": "17O", "quadrupole_coupling_size_MHz": 4.7, "highest_NQR_line_MHz": 1.4}, "O15": {"Vzz_1e21_V_per_m2": 8.37, "asymmetry": 0.12, "Vzz_axis": "towards a neighbouring P", "isotope": "17O", "quadrupole_coupling_size_MHz": 5.18, "highest_NQR_line_MHz": 1.55}, "O16": {"Vzz_1e21_V_per_m2": 8.22, "asymmetry": 0.18, "Vzz_axis": "towards a neighbouring P", "isotope": "17O", "quadrupole_coupling_size_MHz": 5.09, "highest_NQR_line_MHz": 1.52}}}, "structure": {"cell": {"a": 10.355, "b": 10.429, "c": 10.615, "beta": 107.8}, "sites": [["Cs", "2a", 0.0102, 0, 0.2942], ["Cs", "2a", 0.0324, 0.3519, 0.1677], ["Cs", "2a", 0.2719, 0.0662, 0.0657], ["Cs", "2a", 0.2849, 0.4807, 0.5211], ["Cs", "2a", 0.3314, 0.599, 0.9571], ["Cs", "2a", 0.4751, 0.9006, 0.7199], ["Gd", "2a", 0.1592, 0.1481, 0.6643], ["Gd", "2a", 0.3421, 0.7921, 0.3339], ["P", "2a", 0.0962, 0.6711, 0.1447], ["P", "2a", 0.1345, 0.7989, 0.5773], ["P", "2a", 0.3617, 0.1392, 0.4243], ["P", "2a", 0.4007, 0.2783, 0.8501], ["O", "2a", 0.0114, 0.2545, 0.499], ["O", "2a", 0.023, 0.154, 0.797], ["O", "2a", 0.0551, 0.6167, 0.0048], ["O", "2a", 0.1213, 0.9361, 0.6301], ["O", "2a", 0.1393, 0.8148, 0.1497], ["O", "2a", 0.1994, 0.7087, 0.6919], ["O", "2a", 0.2182, 0.8048, 0.4793], ["O", "2a", 0.2254, 0.6032, 0.2368], ["O", "2a", 0.2695, 0.3436, 0.76], ["O", "2a", 0.2782, 0.1281, 0.5208], ["O", "2a", 0.2926, 0.2261, 0.3079], ["O", "2a", 0.3672, 0.1317, 0.8341], ["O", "2a", 0.3826, 0.003, 0.3738], ["O", "2a", 0.435, 0.3186, 0.9941], ["O", "2a", 0.4785, 0.8068, 0.2033], ["O", "2a", 0.4957, 0.6923, 0.4991]], "relaxed_in": "r²SCAN", "starting_structure": "a measured one from the Crystallography Open Database"}, "ground_state": {"method": "r²SCAN", "program": "dft", "energy_above_hull_meV_per_atom": 0, "magnetic_order": "ferromagnetic", "kind_of_order_is_decided_in_this_method": false}, "notes_on_the_results": {"notes": ["By Löwdin's projections, O2's p orbital along the axis of Vzz holds 1.55 electrons, and the two across it 1.77 each on average; O4's p orbital along the axis of Vzz holds 1.54 electrons, and the two across it 1.76 each on average; O7's p orbital along the axis of Vzz holds 1.54 electrons, and the two across it 1.76 each on average. These counts move charge from anions to cations, so they compare only between sites with like neighbours, and to about 0.03 electron. In our tests such counts followed large changes of a gradient, but not always those of about 10%.", "Where the asymmetry is near 1, Vzz's sign and axis say little.", "The remaining notes are on the crystal's structure and ground state.", "The magnetic order is undecided, since the lowest states are too close to rank with confidence."]}, "run_times": {"this_property": ["r²SCAN single point with electric field gradients (56 atoms, 36 k-points, spin-polarised): 5.6 min on 16 vCPUs (AMD EPYC).", "r²SCAN single point (56 atoms, 36 k-points, spin-polarised): 7.0 min on 16 vCPUs (AMD EPYC).", "Together these used 3.4 vCPU-hours."]}}